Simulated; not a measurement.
{"material": "LaZn on ZnO(0001)", "family": "contacts to zinc oxide and gallium oxide", "design": {"semiconductor": "ZnO", "face": "(0001)", "contact": "LaZn"}, "name": "LaZn on ZnO(0001)", "semiconductor": "ZnO", "semiconductor_face": "(0001)", "contact": "LaZn", "contact_structure": "relaxed from COD 9008827", "contact_space_group": "Pm-3m", "spin": "none, so any magnetic order is left out", "terminating_element": null, "segregated_element": null, "method": "Periodic cells of alternating semiconductor and contact, each with two interfaces and its own orientation of the contact, which takes the strain. The learned potential PET-MAD chose each cell's endings and arrangement. Our DFT code then relaxed all but the semiconductor's middle in r²SCAN (PAW, 480 eV). A barrier joins r²SCAN's Fermi level to the bulk's HSE06 band edges through the electrostatic potential in that middle, with spin–orbit coupling in the valence edge. It is the named face's, and the interface energy is the mean of that face's and the opposite one's. The interface energy is against the bulk semiconductor and the strained contact, whose strain energy is the learned potential's, at the chemical potentials given, which are in the middle of any range that is left free, and against the pure element for any added atoms. That with no reservoir has each cell at the potentials that favour it least, of those that the two crystals allow. A relaxation has settled once its forces are under 0.12 eV/Å and the next step promises under 0.03 eV, or once they are under 0.35 eV/Å and two steps have gained under 0.03 eV.", "check_against_measurements": {"summary": "This method failed its comparison with measurements on such contacts. Against published electron barriers of 28 contacts on ZnO and β-Ga₂O₃, it was 0.57 eV off (root mean square), and 0.28 eV too low on average. The difference between two contacts was 0.75 eV off, which is worse than the 0.25 eV of predicting none, as it makes barriers vary with the metal far more than measured ones do. Compounds and interface energies are unchecked. That comparison came before the search was made to favour stoichiometric faces, and a rerun of most of its cases was still worse than predicting none. The calculated gaps of ZnO and β-Ga₂O₃ are only 2.50 and 4.19 eV, against a measured 3.35 (as quoted in Allen's thesis, University of Canterbury, 2008) and 4.88 (as quoted by Mock et al., Physical Review B 96, 245205, 2017), so hole barriers are probably too low. So these values are this method's, and aren't known to be a real contact's.", "properties": {}}, "notes": ["on this polar face the barrier is rough, as the potential's slope in the semiconductor's middle is followed in a straight line to the face", "every interface is clean and at 0 K; the search lets the outer 3 to 4 Å of each crystal mix, which for a reactive metal can take up most or all of the contact, as that may be only 11 Å thick", "the search is short and can miss the lowest arrangement, and the barriers have no image lowering or band bending", "the k-mesh is shifted to leave out the zone's centre, so states at a band's very edge aren't sampled; a negative barrier means that the Fermi level lies in the band, and its size is rough", "VASP supplied the band edges' small steps from the k-mesh to the true extrema, and the spin–orbit shift", "in choosing the cells, any more or less O than a stoichiometric face has was priced at whichever end of the semiconductor's range of chemical potentials favours it least", "the search could add or remove outer atoms, so the element that meets the contact needn't be the one that usually ends this face"], "caution": "Some of these results are doubtful; see the notes after them.", "electron_barrier_eV": -0.79, "hole_barrier_eV": 3.29, "hse06_band_gap_eV": 2.5, "interface_energy_J_per_m2": -2.93, "interface_energy_with_no_reservoir_J_per_m2": -2.18, "values_are": "means over the cells", "cells_without_a_result": 0, "barrier_standard_error_eV": 0.57, "barrier_standard_error_is": "from these cells' scatter", "chemical_potentials_against_the_elements_eV": {"Zn": -0.34, "O": -2.94, "La": -0.34}, "cells": [{"contact_face": "(111)", "contact_strains_percent": [5.7, 5.7], "area_angstrom2": 27.3, "formula": "La7O30Zn29", "electron_barrier_eV": -0.22, "hole_barrier_eV": 2.72, "interface_energy_J_per_m2": -3.27, "rough_electron_barrier_at_the_opposite_face_eV": -0.21, "depth_of_the_deepest_atom_whose_bonding_differs_from_the_bulks_angstrom": 5.2, "k_mesh": [6, 6, 1], "largest_force_eV_per_angstrom": 0.095, "relaxation_settled": true, "thickest_mixed_layer_angstrom": 4.1, "contact_atoms": 12, "contact_atoms_over_3.6_angstrom_from_the_semiconductors": 1, "structure_from_the_learned_potential": {"lattice_angstrom": [[0.0, 5.61, 0.0], [-4.858, -2.805, 0.0], [-2.074, -3.45, 35.846]], "species": ["O", "La", "Zn", "O", "La", "O", "O", "O", "Zn", "Zn", "Zn", "O", "O", "O", "Zn", "Zn", "Zn", "O", "O", "O", "Zn", "Zn", "Zn", "O", "O", "O", "Zn", "Zn", "Zn", "O", "O", "O", "Zn", "Zn", "Zn", "O", "O", "O", "Zn", "Zn", "Zn", "O", "O", "O", "Zn", "Zn", "Zn", "Zn", "Zn", "Zn", "O", "O", "O", "La", "O", "La", "O", "O", "Zn", "La", "O", "Zn", "La", "Zn", "La", "Zn"], "cartesian_positions_angstrom": [[-1.661, 4.463, -15.447], [-1.79, 1.179, -15.2], [-4.798, 0.86, -14.168], [-1.372, 2.465, -13.468], [-3.095, 3.619, -12.485], [-4.738, 2.836, -10.875], [-3.212, -0.121, -10.882], [-1.74, 2.877, -10.686], [-0.092, 1.923, -10.158], [-3.258, 1.697, -10.078], [-1.494, -0.836, -10.081], [-0.009, 1.876, -8.195], [-3.249, 1.841, -8.143], [-1.6, -0.909, -8.145], [-1.627, 2.81, -7.532], [-3.249, -0.027, -7.491], [-4.84, -2.783, -7.493], [-3.241, -0.006, -5.535], [0.004, 0.006, -5.536], [-1.623, 2.807, -5.563], [-0.01, 1.875, -4.895], [-1.616, 4.671, -4.9], [-3.235, 1.869, -4.9], [0.0, 1.87, -2.929], [-1.619, 4.675, -2.929], [-3.239, 1.87, -2.929], [-3.239, 0.0, -2.296], [0.0, 0.0, -2.296], [-1.619, 2.805, -2.296], [-3.239, 0.0, -0.316], [0.0, 0.0, -0.316], [-1.619, 2.805, -0.316], [0.0, 1.87, 0.316], [-1.619, 4.675, 0.316], [-3.239, 1.87, 0.316], [0.0, 1.87, 2.296], [-1.619, 4.675, 2.296], [-3.239, 1.87, 2.296], [-3.239, 0.0, 2.929], [0.0, 0.0, 2.929], [-1.619, 2.805, 2.929], [-3.245, -0.03, 4.954], [-0.009, 0.01, 4.985], [-1.622, 2.815, 4.919], [-0.038, 1.918, 5.601], [-1.624, 4.649, 5.556], [-3.215, 1.849, 5.465], [-4.746, -2.52, 7.507], [-3.395, -0.217, 7.724], [-1.415, 2.495, 8.005], [-1.517, 4.658, 7.72], [-3.258, 1.78, 7.548], [-1.443, 2.509, 9.933], [-0.512, 4.6, 10.351], [-4.847, -2.115, 11.952], [-2.005, 1.947, 12.068], [-1.992, 4.385, 12.063], [-4.135, 0.858, 12.182], [-0.483, 4.849, 13.439], [-3.724, -0.923, 13.618], [-1.169, 2.48, 14.281], [-1.393, 0.678, 15.407], [-0.948, 3.56, 16.347], [-4.232, 3.634, 17.305], [-2.426, 0.666, 18.529], [-0.771, 3.518, 19.571]]}, "structure_relaxed_in_r2scan": {"lattice_angstrom": [[0.0, 5.61, 0.0], [-4.858, -2.805, 0.0], [-2.203, -3.73, 36.112]], "species": ["O", "La", "Zn", "O", "La", "O", "O", "O", "Zn", "Zn", "Zn", "O", "O", "O", "Zn", "Zn", "Zn", "O", "O", "O", "Zn", "Zn", "Zn", "O", "O", "O", "Zn", "Zn", "Zn", "O", "O", "O", "Zn", "Zn", "Zn", "O", "O", "O", "Zn", "Zn", "Zn", "O", "O", "O", "Zn", "Zn", "Zn", "Zn", "Zn", "Zn", "O", "O", "O", "La", "O", "La", "O", "O", "Zn", "La", "O", "Zn", "La", "Zn", "La", "Zn"], "cartesian_positions_angstrom": [[-1.611, 4.561, -15.729], [-1.868, 1.233, -15.399], [-4.929, 1.025, -14.332], [-1.495, 2.576, -13.658], [-3.133, 3.566, -12.482], [-4.749, 2.79, -10.82], [-3.216, -0.155, -10.844], [-1.729, 2.812, -10.697], [-0.083, 1.878, -10.142], [-3.251, 1.661, -10.065], [-1.505, -0.899, -10.087], [-0.009, 1.849, -8.172], [-3.247, 1.814, -8.125], [-1.602, -0.944, -8.137], [-1.627, 2.783, -7.523], [-3.245, -0.056, -7.487], [-4.843, -2.814, -7.494], [-3.24, -0.019, -5.527], [0.003, -0.01, -5.532], [-1.622, 2.793, -5.551], [-0.008, 1.86, -4.896], [-1.616, 4.658, -4.9], [-3.236, 1.856, -4.901], [0.0, 1.87, -2.929], [-1.619, 4.675, -2.929], [-3.239, 1.87, -2.929], [-3.239, 0.0, -2.296], [0.0, 0.0, -2.296], [-1.619, 2.805, -2.296], [-3.239, 0.0, -0.316], [0.0, 0.0, -0.316], [-1.619, 2.805, -0.316], [0.0, 1.87, 0.316], [-1.619, 4.675, 0.316], [-3.239, 1.87, 0.316], [0.0, 1.87, 2.296], [-1.619, 4.675, 2.296], [-3.239, 1.87, 2.296], [-3.239, 0.0, 2.929], [0.0, 0.0, 2.929], [-1.619, 2.805, 2.929], [-3.201, -0.001, 4.928], [0.016, 0.037, 4.921], [-1.587, 2.879, 4.885], [0.001, 1.97, 5.574], [-1.601, 4.704, 5.654], [-3.181, 1.875, 5.474], [-4.628, -2.343, 7.444], [-3.024, 0.281, 8.576], [-1.212, 2.563, 7.87], [-1.214, 4.651, 7.64], [-3.113, 2.064, 7.44], [-1.355, 2.527, 9.834], [-0.591, 4.565, 10.207], [-4.943, -2.222, 11.981], [-2.075, 1.834, 11.883], [-2.045, 4.205, 12.08], [-4.165, 0.808, 12.346], [-0.598, 4.711, 13.387], [-3.793, -1.029, 13.562], [-1.303, 2.246, 14.31], [-1.343, 0.462, 15.364], [-1.255, 3.305, 16.305], [-4.474, 3.454, 17.368], [-2.651, 0.385, 18.5], [-0.891, 3.381, 19.516]]}}, {"contact_face": "(100)", "contact_strains_percent": [5.7, 1.7], "area_angstrom2": 45.4, "formula": "La16O51Zn55", "electron_barrier_eV": -1.36, "hole_barrier_eV": 3.86, "interface_energy_J_per_m2": -2.59, "rough_electron_barrier_at_the_opposite_face_eV": 0.56, "depth_of_the_deepest_atom_whose_bonding_differs_from_the_bulks_angstrom": 5.4, "k_mesh": [6, 4, 1], "largest_force_eV_per_angstrom": 0.028, "relaxation_settled": true, "thickest_mixed_layer_angstrom": 5.1, "contact_atoms": 28, "contact_atoms_over_3.6_angstrom_from_the_semiconductors": 15, "structure_from_the_learned_potential": {"lattice_angstrom": [[0.0, 5.61, 0.0], [-8.097, -2.805, 0.0], [2.731, 0.168, 41.684]], "species": ["Zn", "Zn", "Zn", "La", "La", "La", "O", "O", "O", "O", "O", "Zn", "Zn", "Zn", "O", "O", "O", "O", "O", "Zn", "Zn", "Zn", "Zn", "Zn", "O", "O", "O", "O", "O", "Zn", "Zn", "Zn", "Zn", "Zn", "O", "O", "O", "O", "O", "Zn", "Zn", "Zn", "Zn", "Zn", "O", "O", "O", "O", "O", "Zn", "Zn", "Zn", "Zn", "Zn", "O", "O", "O", "O", "O", "Zn", "Zn", "Zn", "Zn", "Zn", "O", "O", "O", "O", "O", "Zn", "Zn", "Zn", "Zn", "Zn", "Zn", "Zn", "Zn", "O", "O", "O", "O", "O", "Zn", "Zn", "Zn", "Zn", "Zn", "O", "O", "O", "O", "Zn", "O", "Zn", "La", "La", "O", "O", "O", "O", "O", "La", "La", "Zn", "Zn", "Zn", "O", "La", "La", "La", "Zn", "Zn", "Zn", "La", "La", "La", "Zn", "Zn", "Zn", "La", "La", "La"], "cartesian_positions_angstrom": [[-3.218, 4.308, -14.364], [-5.881, 1.568, -14.311], [-0.557, 1.6, -14.307], [-3.236, 1.48, -12.006], [-0.764, 4.389, -11.812], [-5.708, -1.22, -11.812], [-3.238, -0.651, -11.303], [-7.523, -2.429, -10.891], [-7.046, 0.375, -10.885], [-4.732, 2.587, -10.772], [-1.74, 2.589, -10.772], [-6.29, 1.867, -9.881], [-0.182, 1.867, -9.88], [-3.236, 3.658, -9.559], [-4.755, -0.974, -8.329], [-1.722, 4.635, -8.329], [-3.238, 2.055, -8.168], [-6.487, 1.829, -8.005], [-8.085, -0.977, -8.005], [-3.238, 0.161, -7.638], [-0.126, 5.498, -7.522], [-6.351, -0.111, -7.521], [-1.597, 2.855, -7.416], [-4.879, 2.856, -7.417], [-6.452, -0.021, -5.553], [-3.239, 0.031, -5.628], [-4.872, 2.816, -5.478], [-0.026, -0.021, -5.554], [-1.606, 2.816, -5.478], [0.025, 1.849, -4.91], [-4.822, -0.91, -4.895], [-6.504, 1.849, -4.91], [-1.657, 4.7, -4.895], [-3.24, 1.867, -4.899], [0.0, 1.87, -2.929], [-4.858, -0.935, -2.929], [-6.478, 1.87, -2.929], [-1.619, 4.675, -2.929], [-3.239, 1.87, -2.929], [-6.478, 0.0, -2.296], [-3.239, 0.0, -2.296], [-4.858, 2.805, -2.296], [0.0, 0.0, -2.296], [-1.619, 2.805, -2.296], [-6.478, 0.0, -0.316], [-3.239, 0.0, -0.316], [-4.858, 2.805, -0.316], [0.0, 0.0, -0.316], [-1.619, 2.805, -0.316], [0.0, 1.87, 0.316], [-4.858, -0.935, 0.316], [-6.478, 1.87, 0.316], [-1.619, 4.675, 0.316], [-3.239, 1.87, 0.316], [0.0, 1.87, 2.296], [-4.858, -0.935, 2.296], [-6.478, 1.87, 2.296], [-1.619, 4.675, 2.296], [-3.239, 1.87, 2.296], [-6.478, 0.0, 2.929], [-3.239, 0.0, 2.929], [-4.858, 2.805, 2.929], [0.0, 0.0, 2.929], [-1.619, 2.805, 2.929], [-6.488, -0.011, 4.935], [-3.27, 0.021, 4.927], [-4.855, 2.791, 4.978], [0.014, 0.0, 4.915], [-1.618, 2.821, 4.944], [-0.003, 1.877, 5.541], [-4.889, -0.94, 5.511], [-6.485, 1.842, 5.547], [-1.629, 4.675, 5.608], [-3.217, 1.888, 5.434], [-0.377, 5.43, 7.582], [-4.858, 2.785, 8.071], [-2.928, -0.185, 7.59], [-8.034, -1.06, 7.558], [-4.743, -0.951, 7.556], [-6.481, 1.793, 7.587], [-3.136, 1.777, 8.048], [-0.657, 4.306, 9.151], [-1.412, 2.657, 8.468], [-6.424, -0.152, 8.204], [-6.982, 1.89, 9.873], [-3.441, 1.512, 10.151], [-1.565, 4.304, 10.877], [-1.744, 2.325, 10.744], [-6.482, -0.102, 10.281], [-5.123, 2.59, 10.183], [-3.188, -0.221, 11.006], [-4.879, -1.24, 11.006], [0.029, -0.172, 11.564], [-7.926, -1.018, 11.271], [-6.201, 1.224, 12.676], [-2.045, 0.954, 13.023], [-5.435, -0.977, 12.862], [-0.18, 2.628, 13.162], [-4.035, 1.901, 13.37], [-2.402, 4.627, 14.341], [-6.79, 2.198, 14.734], [-4.49, 3.72, 14.65], [-0.562, 3.713, 15.262], [-7.428, -1.94, 15.879], [-3.505, 1.649, 17.361], [-5.572, -1.042, 17.491], [-8.597, 1.211, 17.745], [-6.353, 1.725, 18.574], [-2.75, -1.16, 18.608], [-0.536, 1.723, 18.52], [-5.799, -1.037, 20.228], [-3.3, 1.648, 20.219], [-0.478, 4.548, 20.912], [-5.783, 1.74, 22.297], [-3.28, -1.096, 22.284], [-0.487, 1.722, 22.161], [-5.922, -1.048, 24.099], [-3.139, 1.721, 24.092], [-0.48, 4.515, 23.923], [-5.872, 1.745, 25.786], [-3.199, -1.082, 25.78], [-0.484, 1.705, 25.733]]}, "structure_relaxed_in_r2scan": {"lattice_angstrom": [[0.0, 5.61, 0.0], [-8.097, -2.805, 0.0], [2.736, 0.16, 41.771]], "species": ["Zn", "Zn", "Zn", "La", "La", "La", "O", "O", "O", "O", "O", "Zn", "Zn", "Zn", "O", "O", "O", "O", "O", "Zn", "Zn", "Zn", "Zn", "Zn", "O", "O", "O", "O", "O", "Zn", "Zn", "Zn", "Zn", "Zn", "O", "O", "O", "O", "O", "Zn", "Zn", "Zn", "Zn", "Zn", "O", "O", "O", "O", "O", "Zn", "Zn", "Zn", "Zn", "Zn", "O", "O", "O", "O", "O", "Zn", "Zn", "Zn", "Zn", "Zn", "O", "O", "O", "O", "O", "Zn", "Zn", "Zn", "Zn", "Zn", "Zn", "Zn", "Zn", "O", "O", "O", "O", "O", "Zn", "Zn", "Zn", "Zn", "Zn", "O", "O", "O", "O", "Zn", "O", "Zn", "La", "La", "O", "O", "O", "O", "O", "La", "La", "Zn", "Zn", "Zn", "O", "La", "La", "La", "Zn", "Zn", "Zn", "La", "La", "La", "Zn", "Zn", "Zn", "La", "La", "La"], "cartesian_positions_angstrom": [[-3.239, 4.293, -14.37], [-5.91, 1.577, -14.312], [-0.558, 1.622, -14.31], [-3.237, 1.45, -11.965], [-0.761, 4.362, -11.861], [-5.711, -1.251, -11.865], [-3.235, -0.675, -11.278], [-7.557, -2.459, -10.89], [-7.009, 0.346, -10.892], [-4.736, 2.598, -10.736], [-1.734, 2.597, -10.738], [-6.312, 1.868, -9.899], [-0.158, 1.869, -9.9], [-3.237, 3.669, -9.593], [-4.752, -0.971, -8.291], [-1.723, 4.638, -8.292], [-3.237, 2.052, -8.15], [-6.49, 1.832, -8.01], [-8.081, -0.973, -8.01], [-3.238, 0.16, -7.636], [-0.121, 5.508, -7.53], [-6.354, -0.102, -7.529], [-1.596, 2.852, -7.424], [-4.879, 2.852, -7.423], [-6.453, -0.02, -5.55], [-3.238, 0.031, -5.614], [-4.872, 2.817, -5.474], [-0.024, -0.02, -5.55], [-1.604, 2.817, -5.474], [0.025, 1.851, -4.915], [-4.822, -0.909, -4.901], [-6.502, 1.852, -4.915], [-1.654, 4.701, -4.901], [-3.238, 1.871, -4.904], [0.0, 1.87, -2.929], [-4.858, -0.935, -2.929], [-6.478, 1.87, -2.929], [-1.619, 4.675, -2.929], [-3.239, 1.87, -2.929], [-6.478, 0.0, -2.296], [-3.239, 0.0, -2.296], [-4.858, 2.805, -2.296], [0.0, 0.0, -2.296], [-1.619, 2.805, -2.296], [-6.478, 0.0, -0.316], [-3.239, 0.0, -0.316], [-4.858, 2.805, -0.316], [0.0, 0.0, -0.316], [-1.619, 2.805, -0.316], [0.0, 1.87, 0.316], [-4.858, -0.935, 0.316], [-6.478, 1.87, 0.316], [-1.619, 4.675, 0.316], [-3.239, 1.87, 0.316], [0.0, 1.87, 2.296], [-4.858, -0.935, 2.296], [-6.478, 1.87, 2.296], [-1.619, 4.675, 2.296], [-3.239, 1.87, 2.296], [-6.478, 0.0, 2.929], [-3.239, 0.0, 2.929], [-4.858, 2.805, 2.929], [0.0, 0.0, 2.929], [-1.619, 2.805, 2.929], [-6.488, -0.007, 4.932], [-3.277, 0.019, 4.91], [-4.854, 2.798, 4.962], [0.025, 0.006, 4.911], [-1.61, 2.83, 4.948], [0.003, 1.882, 5.574], [-4.895, -0.939, 5.545], [-6.47, 1.842, 5.563], [-1.623, 4.692, 5.606], [-3.218, 1.891, 5.388], [-0.335, 5.405, 7.571], [-4.83, 2.77, 8.118], [-2.901, -0.139, 7.564], [-8.006, -1.074, 7.588], [-4.697, -0.965, 7.575], [-6.468, 1.785, 7.606], [-3.108, 1.758, 8.136], [-0.697, 4.335, 9.138], [-1.34, 2.559, 8.636], [-6.379, -0.166, 8.236], [-7.0, 1.9, 9.877], [-3.433, 1.498, 10.192], [-1.562, 4.314, 10.892], [-1.689, 2.321, 10.741], [-6.497, -0.084, 10.289], [-5.117, 2.59, 10.209], [-3.179, -0.22, 11.071], [-4.87, -1.227, 11.005], [0.054, -0.197, 11.569], [-7.848, -1.038, 11.383], [-6.206, 1.256, 12.71], [-2.045, 0.968, 13.087], [-5.533, -1.01, 12.821], [-0.177, 2.617, 13.21], [-4.051, 1.864, 13.418], [-2.388, 4.61, 14.292], [-6.826, 2.246, 14.758], [-4.498, 3.758, 14.616], [-0.567, 3.74, 15.286], [-7.425, -1.875, 15.914], [-3.495, 1.585, 17.275], [-5.563, -1.019, 17.501], [-8.586, 1.15, 17.808], [-6.354, 1.749, 18.526], [-2.731, -1.19, 18.568], [-0.523, 1.682, 18.628], [-5.774, -0.969, 20.228], [-3.337, 1.582, 20.251], [-0.501, 4.51, 20.911], [-5.809, 1.749, 22.286], [-3.295, -1.102, 22.294], [-0.487, 1.7, 22.208], [-5.946, -1.016, 24.149], [-3.14, 1.715, 24.13], [-0.505, 4.49, 23.96], [-5.902, 1.77, 25.8], [-3.194, -1.08, 25.8], [-0.498, 1.688, 25.835]]}}], "notes_on_the_results": {"notes": ["in cells 1 and 2 one or more of the contact's atoms have at least four O neighbours, as in their oxide, which the mixed layer's thickness can miss; the barrier is that of this reacted interface", "at electron barriers under 0.37 eV the Fermi level is inside r²SCAN's own conduction band, whose electrons may hold the barrier up", "in all of its cells the two crystals have mixed, so the interface isn't abrupt: the barrier there is that of the mixed layer found, and not of the contact's own crystal and face, and the interface energy includes the heat of that reaction, as far as this thin cell and short search let it go", "the search could add or remove atoms at the chemical potentials given, as if from a reservoir, and the interface energy includes what that gained; had the two crystals been their only source, with pure elements left over, the same cells would give −2.18 J/m², or less if those elements reacted in turn"]}, "run_times": ["structure search with the learned potential PET-MAD, 2 runs (66 to 122 atoms): 313 to 589 s each on 16 vCPUs (AMD EPYC).", "r²SCAN relaxation in our DFT code, 2 runs (66 to 122 atoms): 124 to 153 s each on 16 vCPUs (AMD EPYC).", "r²SCAN single point in our DFT code (66 atoms): 126 s on 16 vCPUs (AMD EPYC).", "r²SCAN single point in our DFT code (122 atoms): 186 s on 16 vCPUs (AMD EPYC)."]}